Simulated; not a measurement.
{"formula": "SrCdF4", "space_group": "I4_1/a", "property": "Bader charges", "method": {"name": "r²SCAN, with Bader's analysis of the density", "program": "our DFT code", "known_error": "In our tests on over 100 crystals, our DFT code's and VASP's mean charges of an element differed by 0.01 e in the median, and by about 0.3 e at most, in perchlorates, where our DFT code's match a calculation with all the electrons."}, "notes": ["A Bader charge is not an oxidation state: in a salt it's usually smaller, and in an alloy it also counts how the atoms share the space.", "Our own script averages the atoms' charges, and gives any maximum of the density on a bond between two like atoms of a non-metal or metalloid to those atoms.", "The remaining notes are on the crystal's structure and ground state.", "The gap of a halide in r²SCAN is typically 25 to 35% too narrow, by our tests."], "structure": {"origin_choice": 2, "cell": {"a": 5.603, "c": 11.125}, "sites": [["Sr", "4a", 0, 0.25, 0.125], ["Cd", "4b", 0, 0.25, 0.625], ["F", "16f", 0.2456, 0.0156, 0.7476]], "relaxed_in": "r²SCAN", "starting_structure": "a calculated one, made by putting other elements into a structure from the Materials Project or the Crystallography Open Database and relaxing it with the learned potential PET-OMat"}, "values": {"mean_charges_e": {"Sr": 1.72, "Cd": 1.53, "F": -0.81}, "mean_basin_volumes_Å3": {"Sr": 15.9, "Cd": 14.2, "F": 14.2}}, "ground_state": {"method": "r²SCAN", "program": "our DFT code", "energy_above_hull_meV_per_atom": 22, "magnetic_order": "none"}, "notes_on_the_results": {"notes": ["The remaining notes are on the crystal's structure and ground state.", "The crystal's structure is within 0.1 Å of space group I4_1/amd."]}, "run_times": {"this_property": ["Our DFT code, r²SCAN single point with Bader charges (12 atoms, 245 k-points): 16 s on 4 vCPUs (Intel Xeon)."]}}